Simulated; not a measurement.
{"step": "NH* → H* + N*", "face": "Ni₂Al₃(10-11)", "about": "Part of a network of reactions for the thermal atomic layer deposition of Ni2Al3 on itself. The slab was cut from the crystal at rev-vdW-DF2's lattice (a = 4.023, c = 4.895 Å), and is 8.5 Å thick, with its lowest 56% of atoms held and Al outermost. In rev-vdW-DF2 it had the lowest surface energy of 27 endings of 9 low-index faces that aren't polar, each in its smallest cell, at chemical potentials midway between those of the film's equilibria with its two neighbouring solids. In rev-vdW-DF2's tests of this slab with Cl, CO and an adatom, a finer k-mesh than the energies' moved an energy of adsorption by up to 0.01 eV (0.9%), a wider cell (where the site was the same) by 0.01 eV (0.9%), and more held layers by 0.04 eV (2.9%), where the percentages are of those energies' mean size.", "method": "Plane-wave PAW DFT in our DFT code. rev-vdW-DF2 made the structures and vibrations, from starts that learned potentials proposed, and r²SCAN+rVV10, optB88-vdW and RPBE are single points on those structures. optB88-vdW is close kin to rev-vdW-DF2, so their agreement shows little, and RPBE has no dispersion, so it binds large fragments too weakly. A star marks what is adsorbed. Each fragment is alone in its cell on a clean face, where a film that grows is crowded and rough. Energies are electronic, with no zero-point energy unless they say so. The slab is Al60Ni30, with its lowest 50 atoms held, in a cell of 1.21 nm² by 22.5 Å, with a dipole correction. Its k-mesh is 2×2 shifted for structures and 3×3 for energies, which are extrapolated from a Gaussian smearing of 0.2 eV. Each energy had a search for lower electronic states. rev-vdW-DF2's also tested for a magnet, and the other methods have spin only where it found one. Wavenumbers are with the slab held still, so by the reduced mass the stretch of a bond to one of its atoms is too low, by up to about half where that atom is much the lighter. Reactants and products are each at their lowest found, and apart, from runs that aren't among those timed here. Atoms count as bonded within 1.22 times the sum of their covalent radii plus 0.1 Å, and hollows of different stacking aren't told apart.", "search": "The learned potential PET-MAD began 18 scans and 40 guesses with the bonds half made, and refined the lowest, which it also tried at 24 other places. Another learned potential climbed from 32 copies of the lowest tops. DFT tried 2 of the lowest paths, and a lower one may exist. Moves between sites and conformers are taken to be faster than the step. One calculator jumped between all these structures, which is the likely cause of any warning on its trajectory's energy.", "known_errors": ["Against 15 barriers of small molecules on Ru, Rh, Ir and NiAl, derived from measurements (three are those of functionals that match molecular beams, one of them RPBE), the mean absolute error was 0.41 eV (46% of the mean size) in rev-vdW-DF2, 0.50 (55%) in r²SCAN+rVV10, 0.35 (39%) in optB88-vdW and 0.16 (18%) in RPBE. On average rev-vdW-DF2 put the 7 from the gas 0.56 eV (77%) too low, the 5 splittings on the surface 0.29 eV (31%) too low and the 3 recombinations 0.28 eV (22%) too high. In rev-vdW-DF2, 29 differences between them of over 0.2 eV (0.87 on average) were 58% off, and 86% had the right sign. So rev-vdW-DF2 missed our pass mark (0.2 eV and 25%, with differences under 50% off and 85% right in sign). RPBE met it. Trends between faces are barely tested. No measured case had a halogen, a precursor or a large ligand, or was on Mo or a silicide.", "A random 162 steps were searched again on PET-MAD alone, about three times as hard and from another seed. In rev-vdW-DF2 its top was over 0.1 eV lower (about 14% of a typical barrier) in 24, and that much higher in 11. Only 10 of the lower ones were converged saddles that lead to the products, and those were at most 0.5 eV lower.", "As a test of the program alone, VASP made r²SCAN+rVV10 single points on the same structures for 1099 steps of smaller fragments without spin. Its barriers differed from our DFT code's by a mean 0.004 eV (0.6% of their mean size), and by at most 0.03."], "outcome": "The top is a saddle that was converged on DFT's forces, with a negative curvature along its mode. DFT relaxations from its two sides gave the structures before and after it. Those could stop at 0.05 eV/Å, so either may be a shelf and no true minimum.", "top_above_the_reactants_eV": {"rev-vdW-DF2": 1.4, "r²SCAN+rVV10": 1.52, "optB88-vdW": 1.39, "RPBE": 1.43, "range": "0.13 eV, 9% of their mean size (0.13 eV without RPBE)"}, "reaction_energy_eV": {"rev-vdW-DF2": -0.43, "r²SCAN+rVV10": -0.55, "optB88-vdW": -0.52, "RPBE": -0.38, "range": "0.17 eV, 36% of their mean size (0.12 eV without RPBE)", "signs": "agree"}, "rates": {"about": "By transition-state theory, at kT/h over the highest in free energy of the top and the two sides, with no tunnelling, diffusion or count of equivalent paths. Where two fragments meet, a constant is per site, and is to be multiplied by both coverages. The adsorbate's atoms vibrate harmonically on a rigid slab, with imaginary modes and those under 50 cm⁻¹ raised to that, which understates the entropy of what is loosely bound.", "°C": [200, 300, 400], "forward": {"rev-vdW-DF2_zero_point_change_to_the_top_eV": -0.18, "rev-vdW-DF2_prefactor_over_the_top_at_300_°C_per_s": "1.0e+13", "log10_rate_constant_per_s": {"rev-vdW-DF2": [-0.1, 2.3, 3.9], "r²SCAN+rVV10": [-1.3, 1.2, 3.0], "optB88-vdW": [0.0, 2.3, 4.0], "RPBE": [-0.4, 2.0, 3.7], "range": [1.3, 1.1, 1.0], "range_without_RPBE": [1.3, 1.1, 1.0]}}, "backward": {"rev-vdW-DF2_zero_point_change_to_the_top_eV": -0.05, "rev-vdW-DF2_prefactor_over_the_top_at_300_°C_per_s": "7.6e+12", "log10_rate_constant_per_s": {"rev-vdW-DF2": [-6.2, -2.8, -0.4], "r²SCAN+rVV10": [-8.7, -4.9, -2.2], "optB88-vdW": [-7.0, -3.5, -1.0], "RPBE": [-5.9, -2.6, -0.2], "range": [2.8, 2.3, 2.0], "range_without_RPBE": [2.5, 2.1, 1.8]}}}, "in_rev-vdW-DF2": {"apart": {"NH*": "N to 3 Al", "H*": "H to 1 Al", "N*": "N to 4 Al"}, "along_the_path": {"before": {"eV_against_the_top_on_the_structures_mesh": -1.48, "parting_N1–H2_Å": 1.03, "bonded": "N to 4 Al"}, "top": {"eV_against_the_top_on_the_structures_mesh": 0.0, "parting_N1–H2_Å": 1.46, "bonded": "N to 3 Al; H to 1 Al"}, "after": {"eV_against_the_top_on_the_structures_mesh": -1.75, "parting_N1–H2_Å": 2.92, "bonded": "N to 4 Al; H to 1 Al"}}, "at_the_top": {"bonds_to_the_slab_Å": {"N1–Al(s)": [1.9, 1.93, 1.93], "H2–Al(s)": [1.8]}, "bader_charge_e": -2.35, "bader_charges_e": {"N1": -2.09, "H2": -0.26}, "work_function_eV": {"clean": 3.87, "with_it": 4.04}, "largest_move_of_a_slab_atom_Å": 0.7, "wavenumbers_cm-1": "1565i 352 433 501 650 1195", "structure_Å": "N1 0.00 0.00 0.82; H2 0.65 1.09 1.54; Al(s) 1.60 -0.60 -0.07; Al(s) -1.29 1.13 -0.07; Al(s) -0.90 -1.51 0.09; Al(s) 1.34 2.24 0.35"}}, "run_times": ["a search for a fragment's poses with the learned potential PET-MAD (92 atoms): 183 s on 16 vCPUs (Intel Xeon).", "a search for a step's saddles with the learned potential PET-MAD (92 atoms): 1,030 s on 16 vCPUs (Intel Xeon).", "rev-vdW-DF2 search for a saddle and its ends in our DFT code, with the learned potential PET-MAD choosing the steps (92 atoms): 517 s on 16 vCPUs (AMD EPYC).", "rev-vdW-DF2 relaxation of a slab in our DFT code (90 atoms): 31 s on 16 vCPUs (AMD EPYC).", "rev-vdW-DF2 single point on a slab in our DFT code, with a search for lower electronic states, 3 runs (90 to 92 atoms): 27 to 348 s each on 16 vCPUs (AMD EPYC, Intel Xeon).", "r²SCAN+rVV10 single point on a slab in our DFT code, with a search for lower electronic states, 2 runs (90 to 92 atoms): 115 to 235 s each on 16 vCPUs (AMD EPYC, Intel Xeon).", "optB88-vdW single point on a slab in our DFT code, with a search for lower electronic states, 2 runs (90 to 92 atoms): 38 to 47 s each on 16 vCPUs (AMD EPYC).", "RPBE single point on a slab in our DFT code, with a search for lower electronic states, 2 runs (90 to 92 atoms): 31 to 39 s each on 16 vCPUs (AMD EPYC).", "searches for saddles and their ends with a learned potential, and not DFT (92 atoms): 15 s on one shared H100.", "rev-vdW-DF2 force constants of an adsorbate by finite differences in our DFT code (92 atoms): 134 s on 16 vCPUs (Intel Xeon)."]}